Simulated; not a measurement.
{"formula": "K2Na2IO6", "space_group": "C2/m", "property": "orbital make-up of the electronic states", "method": {"name": "r²SCAN, with Löwdin's projections of the states", "program": "our DFT code", "known_error": "In our tests on 61 crystals, our DFT code and VASP agreed within 0.05 eV on a centre and 1 point on a share nine times in ten, but another choice of orbitals often changes a share by 10 to 60% of itself, and typically moves a centre by 0.1 eV, or by 0.3 for an early metal's d and 0.7 for a metal's p."}, "notes": ["Our DFT code projects the states on free atoms' orbitals, made orthogonal by Löwdin's method, and our own script averages over energy, so counts and shares are approximate.", "A shell's centre is the mean energy of the middle 80% of its filled states, over all its element's atoms, and its marks are the means around their 10% and 90% points. Its count includes its share of the bonds, so a formally empty shell has one too.", "What a shell has below the lowest energy that is counted, as in the 2s bands of N, O and F, is left out, so its count can be short.", "Energies are from the valence-band top, and states are counted down to −12 eV, or −17 for K 3p. A shell may have gaps between its marks, so its centre is a mean and needn't be a level. Weight in a distant band can pull a mark far out, and the centre too.", "The shares of the highest filled and the lowest empty state are means over any states that are degenerate with them. Those within 0.3 eV can differ, since a flatter band nearby can outweigh that state.", "The rest of the states lies in shells that aren't named, such as most elements' outer s, or in no orbital, as between the atoms. Most metals' empty p shells aren't projected on, so their neighbours' counts and shares take in part of that weight.", "These states are calculated without spin–orbit coupling, which would split I 5p.", "The remaining notes are on the crystal's structure and ground state.", "r²SCAN can choose the wrong magnetic order, or give one to a crystal that really has none."], "caution": "The crystal's structure or ground state is in some doubt; see the notes after the results.", "structure": {"cell": {"a": 5.973, "b": 9.734, "c": 6.426, "beta": 111.51}, "sites": [["K", "4g", 0, 0.1838, 0], ["Na", "4h", 0, 0.3452, 0.5], ["I", "2c", 0, 0, 0.5], ["O", "4i", 0.1895, 0, 0.324], ["O", "8j", 0.1985, 0.1385, 0.6819]], "relaxed_in": "r²SCAN", "starting_structure": "a calculated one from the Alexandria database"}, "values": {"filled_shells": {"K 3p": {"electrons_per_atom": 6.0, "centre_eV": -11.96, "lower_mark_eV": -12.4, "upper_mark_eV": -11.8}, "I 5p": {"electrons_per_atom": 1.4, "centre_eV": -5.46, "lower_mark_eV": -5.7, "upper_mark_eV": -5.2}, "O 2p": {"electrons_per_atom": 5.0, "centre_eV": -1.86, "lower_mark_eV": -5.0, "upper_mark_eV": -0.3}}, "shares_within_0.3_eV_of_the_valence_band_top_percent": {"O 2p": 98, "the rest": 2}, "shares_within_0.3_eV_of_the_conduction_band_bottom_percent": {"O 2p": 99, "the rest": 1}, "shares_of_the_highest_filled_state_percent": {"O 2p": 99, "the rest": 1}, "shares_of_the_lowest_empty_state_percent": {"O 2p": 99, "the rest": 1}, "other_spins_edge_below_the_valence_band_top_eV": 0.11, "other_spins_edge_above_the_conduction_band_bottom_eV": 3.23, "top_and_bottom_have_opposite_spins": false}, "ground_state": {"method": "r²SCAN", "program": "our DFT code", "energy_above_hull_meV_per_atom": 80, "magnetic_order": "ferromagnetic", "kind_of_order_is_decided_in_this_method": false}, "notes_on_the_results": {"notes": ["The highest energy at which K 3p holds most of the states is −11.70 eV, and the next band begins 1.45 eV above that.", "The remaining notes are on the crystal's structure and ground state.", "The magnetic order is undecided, since the lowest states are too close to rank with confidence.", "The gap depends on the order: in r²SCAN and on the same k-points, another state, with opposed spins and no net moment, has a gap that is 0.06 eV wider.", "In r²SCAN, a gap as narrow as this crystal's is often half the real one, or less."]}, "run_times": {"this_property": ["Our DFT code, r²SCAN single point with density of states (11 atoms, 180 k-points, 1,440-point k-mesh for the density of states, spin-polarised): 67 s on 16 vCPUs (Intel Xeon)."]}}